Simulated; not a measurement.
{"formula": "YCuSn", "space_group": "Pnma", "property": "Bader charges", "method": {"name": "r²SCAN, with Bader's analysis of the density", "program": "our DFT code", "known_error": "In our tests on over 100 crystals, our DFT code's and VASP's mean charges of an element differed by 0.01 e in the median, and by about 0.3 e at most, in perchlorates, where our DFT code's match a calculation with all the electrons."}, "notes": ["A Bader charge is not an oxidation state: in a salt it's usually smaller, and in an alloy it also counts how the atoms share the space.", "Our own script averages the atoms' charges, and gives any maximum of the density on a bond between two like atoms of a non-metal or metalloid to those atoms.", "Electrons between the atoms, as in an electride, count as an atom's unless the density has a maximum there.", "The values leave out spin–orbit coupling."], "caution": "The crystal's structure or ground state is in some doubt; see the notes after the results.", "values": {"mean_charges_e": {"Y": 1.63, "Cu": -0.54, "Sn": -1.09}, "mean_basin_volumes_Å3": {"Y": 16.6, "Cu": 18.1, "Sn": 29.6}}, "structure": {"cell": {"a": 7.346, "b": 4.505, "c": 7.76}, "sites": [["Y", "4c", 0.0044, 0.25, 0.2166], ["Cu", "4c", 0.3181, 0.25, 0.9193], ["Sn", "4c", 0.219, 0.25, 0.5904]], "relaxed_in": "r²SCAN", "starting_structure": "a calculated one from the Open Quantum Materials Database"}, "ground_state": {"method": "r²SCAN", "program": "our DFT code", "energy_above_hull_meV_per_atom": 40, "magnetic_order": "none"}, "notes_on_the_results": {"notes": ["The remaining notes are on the crystal's structure and ground state.", "The crystal lies 40 meV per atom above another structure of this formula, one from our own calculations in space group F-43m."]}, "run_times": {"this_property": ["Our DFT code, r²SCAN single point with Bader charges (12 atoms, 350 k-points): 8 s on 16 vCPUs (AMD EPYC)."]}}